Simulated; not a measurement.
{"formula": "Ti6CoPd5", "space_group": "C2/m", "property": "electric field gradients and quadrupole couplings", "method": {"name": "r²SCAN", "program": "our DFT code", "known_error": "In our tests on 74 crystals, none a known magnet or with a U, 83 quadrupole couplings lay typically 10% from the measured ones, but small ones can be far off, and in four salts with nearly degenerate d orbitals Fe's Mössbauer splittings were mostly 1.6 to 3 times too large."}, "notes": ["The gradients are for atoms at rest. Vzz is the tensor's principal value of largest size. A coupling is the size of eQVzz/h, for the isotope's tabulated quadrupole moment Q (Stone, IAEA, INDC(NDS)-0833, 2021). A site's number counts its element's sites in the structure's order.", "The gradients are those of the magnetic state, whose order, uneven filling of the orbitals or slight distortion can give a site a gradient or an asymmetry that the structure's symmetry forbids. Where it makes a site's atoms differ, the largest is given. An NQR line leaves out the hyperfine field of that order, which would split it.", "The remaining notes are on the crystal's structure and ground state.", "r²SCAN puts the magnetic metals Cr, Fe and Co too low in energy beside many of their compounds, so one that has been made can seem unstable, most of all where that element is among its competing phases.", "r²SCAN can give a metal moments that are too large, or that the real one lacks, and can choose the wrong order."], "caution": "Some of these results are doubtful; see the notes after them.", "values": {"sites": {"Ti1": {"Vzz_1e21_V_per_m2": -1.63, "asymmetry": 0.38, "isotope": "49Ti", "quadrupole_coupling_size_MHz": 9.75, "highest_NQR_line_MHz": 2.06}, "Ti2": {"Vzz_1e21_V_per_m2": 0.6, "asymmetry": 0.82, "isotope": "49Ti", "quadrupole_coupling_size_MHz": 3.56, "highest_NQR_line_MHz": 0.709}, "Co": {"Vzz_1e21_V_per_m2": -4.87, "asymmetry": 0.49, "Vzz_axis": "at 56° to its shortest bond (to Ti)", "isotope": "59Co", "quadrupole_coupling_size_MHz": 49.5, "highest_NQR_line_MHz": 10.3}, "Pd1": {"Vzz_1e21_V_per_m2": 4.78, "asymmetry": 0.37, "isotope": "105Pd", "quadrupole_coupling_size_MHz": 76.3, "highest_NQR_line_MHz": 22.3}, "Pd2": {"Vzz_1e21_V_per_m2": -3.17, "asymmetry": 0.48, "isotope": "105Pd", "quadrupole_coupling_size_MHz": 50.6, "highest_NQR_line_MHz": 14.6}, "Pd3": {"Vzz_1e21_V_per_m2": -2.12, "asymmetry": 1.0, "isotope": "105Pd", "quadrupole_coupling_size_MHz": 33.9, "highest_NQR_line_MHz": 8.96}}}, "structure": {"cell": {"a": 13.801, "b": 5.797, "c": 4.623, "beta": 99.18}, "sites": [["Ti", "4g", 0, 0.2386, 0], ["Ti", "8j", 0.1552, 0.2412, 0.6981], ["Co", "2c", 0, 0, 0.5], ["Pd", "2d", 0, 0.5, 0.5], ["Pd", "4i", 0.1805, 0, 0.2218], ["Pd", "4i", 0.3253, 0, 0.7847]], "relaxed_in": "r²SCAN", "starting_structure": "a calculated one from the Alexandria database"}, "ground_state": {"method": "r²SCAN", "program": "our DFT code", "energy_above_hull_meV_per_atom": 47, "magnetic_order": "antiferromagnetic", "kind_of_order_is_decided_in_this_method": false}, "notes_on_the_results": {"notes": ["By Löwdin's projections, Co's d orbitals hold 7.77 electrons, and dxy + dx²−y² − (dxz + dyz)/2 − dz² is −0.01, with z along the axis of Vzz. These counts move charge from anions to cations, so they compare only between sites with like neighbours, and to about 0.03 electron. A positive imbalance makes Vzz more positive, but uneven p orbitals, which aren't counted, often outweigh it.", "The gradient at Pd1, Pd2 and Pd3 is what is left of large parts that cancel. In our repeats of gradients over 0.3 × 10²¹ V/m² that passed our other checks, our DFT code's and VASP's sizes differed by over a quarter at 3 of 36 sites of Pd and 12 of 55 of Pt.", "At Ti1, Ti2, Pd1, Pd2 and Pd3, a coarser mesh of k-points may change the gradient by up to a quarter, or by 0.04 × 10²¹ V/m² where it is small.", "Where the asymmetry is near 1, Vzz's sign and axis say little.", "The remaining notes are on the crystal's structure and ground state.", "The magnetic order is undecided, since the lowest states are too close to rank with confidence."]}, "run_times": {"this_property": ["Our DFT code, r²SCAN single point with electric field gradients, 2 runs (24 atoms, spin-polarised): 5.7 min (576 k-points) and 6.0 min (270 k-points) on 16 vCPUs (Intel Xeon).", "Our DFT code, r²SCAN single point (24 atoms, 270 k-points, spin-polarised): 3.9 min on 16 vCPUs (AMD EPYC).", "Together these used 4.2 vCPU-hours."]}}